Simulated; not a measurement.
{"formula": "Y2MgS4", "space_group": "Pnma", "property": "spin–orbit splittings at the band edges", "method": {"name": "r²SCAN with spin–orbit coupling", "program": "dft", "known_error": "In our tests on 11 semiconductors with no atom heavier than tellurium, r²SCAN's split-off energies were typically 5% under the measured ones (in Carrier and Wei, arXiv:cond-mat/0403409), while its gaps are usually too narrow, and its spin splittings have had only one test against measurement (Sakano et al., arXiv:1205.3005)."}, "notes": ["The bands, and so the gap, were made self-consistent with spin–orbit coupling, with no atom moved.", "The crystal has an inversion, which with time reversal keeps every level twofold, so no band's spins are split.", "The remaining notes are on the crystal's structure and ground state.", "The gap in r²SCAN is typically 20 to 30% too narrow, by our tests."], "caution": "The crystal's structure or ground state is in some doubt; see the notes after the results.", "values": {"r²SCAN_gap_without_the_coupling_eV": 2.92, "r²SCAN_gap_with_the_coupling_eV": 2.9, "valence_top_at": "Γ", "conduction_bottom_at": "Γ", "valence_spin_splitting_meV": 0, "valence_spin_splitting_coefficient_α_eV_Å": 0, "conduction_spin_splitting_meV": 0, "conduction_spin_splitting_coefficient_α_eV_Å": 0}, "measured": ["Measured on MgY2S4 (phase not stated): band gap 2.38 eV (monoclinic).", "Measured on MgY2S4 (monoclinic): band gap 2.38 eV."], "structure": {"cell": {"a": 13.47, "b": 7.884, "c": 6.515}, "sites": [["Y", "4a", 0, 0, 0], ["Y", "4c", 0.2312, 0.25, 0.4924], ["Mg", "4c", 0.404, 0.25, 0.9204], ["S", "4c", 0.0692, 0.25, 0.7439], ["S", "4c", 0.4096, 0.25, 0.2864], ["S", "8d", 0.1701, 0.5099, 0.237]], "relaxed_in": "r²SCAN", "starting_structure": "a calculated one from the Materials Project"}, "ground_state": {"method": "r²SCAN", "program": "dft", "energy_above_hull_meV_per_atom": 23, "magnetic_order": "none"}, "notes_on_the_results": {"notes": ["Without the coupling, neither edge is a threefold level that lies clear of the other bands, so no split-off energy is given.", "The remaining notes are on the crystal's structure and ground state.", "Another structure of this formula, one from the Materials Project in space group Fd-3m, lies 12 meV per atom below the crystal."]}, "run_times": {"this_property": ["r²SCAN+SOC single point with band energies (28 atoms, 18 k-points, with a search for the band edges over many further k-points): 33 s on 16 vCPUs (AMD EPYC)."]}}